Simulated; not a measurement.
{"formula": "VO(HPO4)·4H2O", "space_group": "P-1", "property": "refractive index and optical absorption", "method": {"name": "r²SCAN+U+rVV10 by independent particles, moved to HSE06's gap, without excitons, local fields, phonons or spin–orbit coupling", "program": "dft", "known_error": "We have no test on magnets, and in our tests on 54 other crystals with direct gaps over 1.2 eV, it missed the refractive index measured below the gap by 3% on average."}, "notes": ["In a magnet one shift for all transitions is crude, and those within an ion's own shell, which colour many such crystals, are missing. Local fields would lower the index and the absorption most for light polarised perpendicular to its chains.", "The onsets share the error of HSE06's gap. In our tests on seven magnetic oxides of Ti or V, HSE06's gap was 0.9 to 2.2 eV wider than the measured one.", "Coordinates of k are in the reciprocal axes of the conventional cell.", "The remaining notes are on the crystal's structure and ground state.", "r²SCAN+U+rVV10 can choose the wrong magnetic order, or give one to a crystal that really has none.", "A U can give moments to a compound with one d electron that really has none, as it does the metal SrVO₃, and VO₂, whose ions really pair."], "caution": "The crystal's structure or ground state is in some doubt; see the notes after the results.", "structure": {"cell": {"a": 6.358, "b": 8.758, "c": 13.073, "alpha": 79.9, "beta": 76.72, "gamma": 71.4}, "sites": [["V", "2i", 0.146, 0.4947, 0.1979], ["V", "2i", 0.2458, 0.8788, 0.6915], ["H", "2i", 0, 0.2472, 0.4393], ["H", "2i", 0.0588, 0.1818, 0.6153], ["H", "2i", 0.0759, 0.1765, 0.7365], ["H", "2i", 0.0785, 0.2384, 0.8981], ["H", "2i", 0.1825, 0.2214, 0.0573], ["H", "2i", 0.1562, 0.6094, 0.4952], ["H", "2i", 0.177, 0.5239, 0.9586], ["H", "2i", 0.1594, 0.7794, 0.1029], ["H", "2i", 0.2215, 0.8629, 0.4854], ["H", "2i", 0.2012, 0.3587, 0.5115], ["H", "2i", 0.2499, 0.0605, 1.0047], ["H", "2i", 0.3131, 0.8401, 0.9377], ["H", "2i", 0.3611, 0.989, 0.461], ["H", "2i", 0.4011, 0.4352, -0.0071], ["H", "2i", 0.3935, 0.3627, 0.6257], ["H", "2i", 0.4379, 0.8588, 0.2456], ["H", "2i", 0.432, 0.3809, 0.4494], ["H", "2i", 0.4825, 0.8347, 0.0123], ["P", "2i", 0.2829, 0.1166, 0.2672], ["P", "2i", 0.3753, 0.4993, 0.7558], ["O", "2i", 0.0343, 0.7389, 0.1493], ["O", "2i", 0.0529, 0.7207, 0.4889], ["O", "2i", 0.0515, 0.1197, 0.335], ["O", "2i", 0.0786, 0.4969, 0.3227], ["O", "2i", 0.149, 0.1262, 0.6705], ["O", "2i", 0.1469, 0.5127, 0.8304], ["O", "2i", 0.2032, 0.865, 0.8179], ["O", "2i", 0.2349, 0.178, 0.9892], ["O", "2i", 0.2504, 0.5003, 0.0203], ["O", "2i", 0.2738, 0.2587, 0.181], ["O", "2i", 0.3047, 0.9131, 0.5166], ["O", "2i", 0.3161, 0.4101, 0.5127], ["O", "2i", 0.3223, 0.8561, 0.0087], ["O", "2i", 0.3651, 0.6432, 0.6696], ["O", "2i", 0.3794, 0.9631, 0.2042], ["O", "2i", 0.4358, 0.1087, 0.3441], ["O", "2i", 0.4475, 0.343, 0.6952], ["O", "2i", 0.4504, 0.5274, 0.1756]], "relaxed_in": "r²SCAN+U+rVV10 (U = 1 eV on V)", "starting_structure": "a calculated one from the Materials Project"}, "values": {"refractive_index_at_long_wavelengths": 1.62, "electronic_permittivity": 2.62, "refractive_index_at_589_nm": 1.63, "refractive_index_at_589_nm_by_polarisation": {"nearly perpendicular to the ac plane": 1.57, "at 5° from a": 1.6, "nearly perpendicular to the ab plane": 1.73}, "birefringence_at_long_wavelengths": 0.146, "birefringence_at_589_nm": 0.156, "abbe_number": 56, "onset_of_direct_absorption_at_1_per_μm_eV": 4.23, "onset_above_band_gap_eV": 0.18, "onset_of_direct_absorption_at_10_per_μm_eV": 6.61, "direct_absorption_at_589_nm_per_μm": 0, "efficiency_of_an_ideal_solar_cell_0.5_μm_thick_by_direct_absorption_percent": 0.0}, "ground_state": {"method": "r²SCAN+U+rVV10", "program": "dft", "energy_above_hull_meV_per_atom": 3, "magnetic_order": "ferromagnetic", "kind_of_order_is_decided_in_this_method": false}, "notes_on_the_results": {"notes": ["Every transition is moved up by 1.71 eV, which makes the least direct gap 4.06 eV, as in HSE06. That is also its band gap, to within 0.02 eV.", "The transition across r²SCAN+U+rVV10's least direct gap, at the zone-boundary point k = (0, 0.5, 0.5), is forbidden or nearly so: its Kane energy 2|p|²/m is under 0.01 eV. No transition at that point up to 3.0 eV higher has a mean Kane energy of 1 eV.", "Some polarisation reaches 1 per μm at 4.17 eV, and each has done so by 6.14 eV. But they don't all reach it at once until 6.46 eV.", "Up to 11 eV, the mean ε₂, smoothed by 0.1 eV, has peaks of 1.8 at 8.0 eV and 2.2 at 9.8 eV.", "The remaining notes are on the crystal's structure and ground state.", "The magnetic order is undecided, since the lowest states are too close to rank with confidence."]}, "run_times": {"this_property": ["HSE06 single point with band energies (80 atoms, 16 k-points, bands at 6 k-points, spin-polarised): 2.7 min on 32 vCPUs (Intel Xeon).", "r²SCAN+U+rVV10 single point with independent-particle optics (80 atoms, 72 k-points, 359 bands, k·p interpolation between the k-points, spin-polarised): 2.2 min on 16 vCPUs (AMD EPYC).", "r²SCAN+U+rVV10 single point with independent-particle optics (80 atoms, 72 k-points, 1 k-point for the optics, 120 empty bands, spin-polarised): 2.8 min on 16 vCPUs (AMD EPYC).", "Together these used 2.8 vCPU-hours."]}}